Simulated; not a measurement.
{"formula": "Ag2BiO3", "space_group": "Pnn2", "property": "band gap", "method": {"name": "HSE06, without phonons or spin–orbit coupling, but for the values that name the coupling", "program": "dft", "known_error": "In our tests on 80 compounds of Cu or Ag, HSE06 missed the measured gap by 0.35 eV on average, and was usually too narrow."}, "notes": ["The change that spin–orbit coupling makes to the gap is from HSE06 made self-consistent with it.", "Coordinates of k are in the reciprocal axes of the conventional cell."], "structure": {"cell": {"a": 6.041, "b": 6.302, "c": 9.595}, "sites": [["Ag", "4c", 0.0278, 0.2532, 0], ["Ag", "4c", 0.2467, 0.0011, 0.2569], ["Bi", "2a", 0, 0, 0.6459], ["Bi", "2b", 0, 0.5, 0.3554], ["O", "4c", 0.1085, 0.7139, 0.5075], ["O", "4c", 0.1738, 0.6844, 0.1968], ["O", "4c", 0.1969, 0.8214, 0.8186]], "relaxed_in": "r²SCAN", "starting_structure": "a measured one from the Crystallography Open Database"}, "values": {"band_gap_eV": 1.58, "gap_type": "direct", "valence_top_at": "zone-boundary point k = (0.5, 0.5, 0.5)", "conduction_bottom_at": "zone-boundary point k = (0.5, 0.5, 0.5)", "least_direct_gap_eV": 1.58, "band_gap_with_spin_orbit_eV": 1.52, "least_direct_gap_with_spin_orbit_eV": 1.52}, "measured": ["The measured optical gap is about 1.25 eV, at an unstated temperature, by spectroscopic ellipsometry, on a polycrystal, taken here to be of the form with space group Pnn2 (Oudah et al., arXiv:2106.09075, 2021).", "A measured optical gap includes the effect of vibrations, which usually narrow it, by as much as 1 eV in the widest gaps. The exciton's binding lowers it too, and only some calculations include that. It can lie above a calculated one where the gap is indirect or forbidden, or where it is read from a Tauc plot, which depends on the kind of transition that is assumed.", "Measured: band gap 1.25 eV (orthorhombic Pnn2, ceramic, spectroscopic ellipsometry)."], "ground_state": {"method": "r²SCAN", "program": "dft", "energy_above_hull_meV_per_atom": 0, "band_gap_eV": 0.97, "band_gap_with_spin_orbit_eV": 0.93, "magnetic_order": "none"}, "run_times": {"this_property": ["HSE06 single point with band energies, 2 runs (24 atoms): 47 s (18 k-points, bands at 1 k-point) and 2.5 min (54 k-points, bands at 4 k-points) on 16 vCPUs (AMD EPYC).", "HSE06+SOC single point with band energies (24 atoms, 18 k-points, bands at 1 k-point): 6.3 min on 16 vCPUs (AMD EPYC).", "Together these used 2.5 vCPU-hours."]}}